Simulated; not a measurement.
{"formula": "SrGeSe3", "space_group": "C2/m", "property": "infrared spectrum", "method": {"name": "r²SCAN+rVV10, from the harmonic vibrations at Γ and the Born charges, with the response to a field in r²SCAN", "program": "dft", "known_error": "In our tests of r²SCAN on 200 measured infrared and Raman lines of 41 crystals, half of the frequencies were within 1.6% and nine in ten within 7%, soft ones worst, but no intensity was compared with a measurement."}, "notes": ["By symmetry, the optical modes are 8Ag + 7Bg, seen in Raman spectra alone; and 5Au + 7Bu, seen in infrared spectra alone.", "Only a few kinds of bond are examined in naming a mode's motion, so it may also stretch others.", "The lines are at their harmonic, transverse frequencies. Stability away from Γ wasn't calculated. Intensities are areas, averaged over directions and for a mole of the formula as it's written. A relative one has the largest as 100, and is null where symmetry forbids the line. Brackets give the direction of the field that is absorbed. Only the main shares of the kinetic energy are given.", "The remaining notes are on the crystal's structure and ground state.", "The gap in r²SCAN+rVV10 is typically 20 to 30% too narrow, by our tests."], "caution": "Some of these results are doubtful; see the notes after them.", "values": {"infrared_active_lines": 12, "strongest_line_cm-1": 316, "its_intensity_km_per_mol": 270, "total_intensity_km_per_mol": 973, "highest_polar_longitudinal_frequency_cm-1": 339, "lines": [{"frequency_cm-1": 46, "symmetry": "Bg", "relative_intensity": null, "raman_active": true, "kinetic_energy": "Se 90%", "motion": "turns Ge₂Se₆ groups"}, {"frequency_cm-1": 64, "symmetry": "Bu (⊥ b)", "relative_intensity": 12, "raman_active": false, "kinetic_energy": "Se 80%, Sr 17%", "motion": "bends Ge₂Se₆ groups"}, {"frequency_cm-1": 65, "symmetry": "Ag", "relative_intensity": null, "raman_active": true, "kinetic_energy": "Sr 76%, Se 22%"}, {"frequency_cm-1": 71, "symmetry": "Bg", "relative_intensity": null, "raman_active": true, "kinetic_energy": "Se 47%, Sr 40%"}, {"frequency_cm-1": 80, "symmetry": "Ag", "relative_intensity": null, "raman_active": true, "kinetic_energy": "Sr 70%, Se 29%"}, {"frequency_cm-1": 81, "symmetry": "Bg", "relative_intensity": null, "raman_active": true, "kinetic_energy": "Se 43%, Ge 43%"}, {"frequency_cm-1": 84, "symmetry": "Bu (⊥ b)", "relative_intensity": 7, "raman_active": false, "kinetic_energy": "Se 43%, Sr 35%, Ge 22%"}, {"frequency_cm-1": 88, "symmetry": "Au (∥ b)", "relative_intensity": 3, "raman_active": false, "kinetic_energy": "Se 92%", "motion": "bends Ge₂Se₆ groups"}, {"frequency_cm-1": 91, "symmetry": "Au (∥ b)", "relative_intensity": 8, "raman_active": false, "kinetic_energy": "Se 54%, Sr 35%", "motion": "bends Ge₂Se₆ groups"}, {"frequency_cm-1": 99, "symmetry": "Bu (⊥ b)", "relative_intensity": 32, "raman_active": false, "kinetic_energy": "Se 57%, Sr 42%"}, {"frequency_cm-1": 106, "symmetry": "Au (∥ b)", "relative_intensity": 46, "raman_active": false, "kinetic_energy": "Se 57%, Sr 42%"}, {"frequency_cm-1": 106, "symmetry": "Ag", "relative_intensity": null, "raman_active": true, "kinetic_energy": "Se 99%", "motion": "bends Ge₂Se₆ groups"}, {"frequency_cm-1": 113, "symmetry": "Bg", "relative_intensity": null, "raman_active": true, "kinetic_energy": "Se 74%, Sr 17%", "motion": "bends Ge₂Se₆ groups"}, {"frequency_cm-1": 117, "symmetry": "Ag", "relative_intensity": null, "raman_active": true, "kinetic_energy": "Se 73%, Sr 27%"}, {"frequency_cm-1": 125, "symmetry": "Bg", "relative_intensity": null, "raman_active": true, "kinetic_energy": "Se 51%, Sr 28%, Ge 21%", "motion": "bends Ge₂Se₆ groups"}, {"frequency_cm-1": 126, "symmetry": "Bu (⊥ b)", "relative_intensity": 23, "raman_active": false, "kinetic_energy": "Se 45%, Sr 44%"}, {"frequency_cm-1": 141, "symmetry": "Bu (⊥ b)", "relative_intensity": 15, "raman_active": false, "kinetic_energy": "Se 77%, Sr 17%", "motion": "bends Ge₂Se₆ groups"}, {"frequency_cm-1": 142, "symmetry": "Ag", "relative_intensity": null, "raman_active": true, "kinetic_energy": "Se 70%, Ge 23%", "motion": "bends Ge₂Se₆ groups"}, {"frequency_cm-1": 159, "symmetry": "Ag", "relative_intensity": null, "raman_active": true, "kinetic_energy": "Se 72%, Sr 19%", "motion": "bends Ge₂Se₆ groups"}, {"frequency_cm-1": 210, "symmetry": "Au (∥ b)", "relative_intensity": 0, "raman_active": false, "kinetic_energy": "Se 95%", "motion": "stretches Ge–Se"}, {"frequency_cm-1": 217, "symmetry": "Bg", "relative_intensity": null, "raman_active": true, "kinetic_energy": "Se 57%, Ge 43%", "motion": "stretches Ge–Se antisymmetrically"}, {"frequency_cm-1": 218, "symmetry": "Ag", "relative_intensity": null, "raman_active": true, "kinetic_energy": "Se 99%", "motion": "stretches Ge–Se symmetrically"}, {"frequency_cm-1": 255, "symmetry": "Au (∥ b)", "relative_intensity": 90, "raman_active": false, "kinetic_energy": "Ge 58%, Se 42%", "motion": "stretches Ge–Se"}, {"frequency_cm-1": 265, "symmetry": "Bu (⊥ b)", "relative_intensity": 25, "raman_active": false, "kinetic_energy": "Ge 56%, Se 44%", "motion": "stretches Ge–Se"}, {"frequency_cm-1": 293, "symmetry": "Ag", "relative_intensity": null, "raman_active": true, "kinetic_energy": "Ge 63%, Se 36%", "motion": "stretches Ge–Se symmetrically"}, {"frequency_cm-1": 311, "symmetry": "Bg", "relative_intensity": null, "raman_active": true, "kinetic_energy": "Ge 61%, Se 38%", "motion": "stretches Ge–Se antisymmetrically"}, {"frequency_cm-1": 316, "symmetry": "Bu (⊥ b)", "relative_intensity": 100, "raman_active": false, "kinetic_energy": "Ge 65%, Se 35%", "motion": "stretches Ge–Se antisymmetrically"}]}, "structure": {"cell": {"a": 12.201, "b": 9.441, "c": 4.78, "beta": 92.18}, "sites": [["Sr", "4i", 0.2093, 0, 0.7664], ["Ge", "4g", 0, 0.3249, 0], ["Se", "4i", 0.3961, 0, 0.247], ["Se", "8j", 0.1356, 0.2067, 0.2558]], "relaxed_in": "r²SCAN+rVV10", "starting_structure": "a calculated one from the Alexandria database"}, "ground_state": {"method": "r²SCAN+rVV10", "program": "dft", "energy_above_hull_meV_per_atom": 63, "magnetic_order": "none"}, "notes_on_the_results": {"notes": ["The second strongest line, at 255 cm⁻¹, is 90% as strong as the strongest, so a small error could make them change places.", "The Born charges, as means over directions and each element's atoms, are 2.79 for Sr, 2.58 for Ge and −1.79 for Se. A line's dipole needn't follow from the mean Born charges, since their principal values run from 1.50 to 3.16 for Ge and from −3.09 to −0.64 for Se."]}, "run_times": {"this_property": ["r²SCAN+rVV10 finite-difference Γ-point phonons with their ground state (10 atoms, 54 k-points): 1.8 min on 16 vCPUs (Intel Xeon).", "r²SCAN DFPT permittivity and Born charges with their ground state (10 atoms, 54 k-points, further k-points of its own for the field's response): 44 s on 16 vCPUs (Intel Xeon).", "Together these used 40 vCPU-minutes."]}}